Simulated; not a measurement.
{"formula": "Cu3PS4", "space_group": "Pmn2_1", "property": "relaxed structure and ground state", "method": {"name": "PBE+D3", "program": "dft", "in_general": "The crystal is relaxed with density functional theory in a plane-wave PAW code, using PBE+D3, with spin. That is PBE, a GGA functional, with the D3(BJ) correction for dispersion forces. DFT starts from a learned potential's guess (PET-MAD or PET-OMat) where that lies near the starting structure, and from the starting structure too where the guess goes far. A few collinear magnetic orders are tried wherever a moment survives, and the relaxation keeps the starting symmetry unless such an order lowers it. All this is at 0 K, for perfectly ordered crystals, without zero-point energy, spin–orbit coupling or a Hubbard U."}, "structure": {"cell": {"a": 7.164, "b": 6.255, "c": 6.015}, "sites": [["Cu", "2a", 0, 0.1518, 0], ["Cu", "4b", 0.2463, 0.3241, 0.4907], ["P", "2a", 0, 0.8253, 0.5021], ["S", "2a", 0, 0.137, 0.6245], ["S", "2a", 0, 0.8216, 0.1556], ["S", "4b", 0.2393, 0.6662, 0.6179]], "relaxed_in": "PBE+D3", "starting_structure": "a measured one from the Crystallography Open Database", "before_relaxation": {"space_group": "Pmn2_1", "cell": {"a": 7.282, "b": 6.339, "c": 6.075}, "sites": [["Cu", "2a", 0, 0.1475, 0], ["Cu", "4b", 0.2456, 0.3216, 0.489], ["P", "2a", 0, 0.8234, 0.5016], ["S", "2a", 0, 0.1281, 0.6193], ["S", "2a", 0, 0.8175, 0.1601], ["S", "4b", 0.233, 0.668, 0.6119]]}}, "values": {"volume_Å3_per_atom": 16.84, "density_g_per_cm3": 4.31, "formation_energy_eV_per_atom": -0.288, "band_gap_eV": 1.11, "least_direct_gap_eV": 1.13, "magnetic_order": "none"}, "measured": ["Measured at an unlisted temperature: a = 7.282 Å, b = 6.339 Å and c = 6.075 Å (Zeitschrift für Kristallographie 217, 51, 2002; COD 8104123). The relaxed volume is 3.9% smaller. In the measured cell, the relaxed fractional coordinates put every atom within 0.06 Å of its measured place."], "notes_on_the_results": {"notes": ["Relaxed Cu₃PS₄: space group Pmn2_1, 16 atoms in the primitive cell, 16.84 Å³ per atom, 4.31 g/cm³", "Neighbours: Cu1 has 4 S (1 at 2.26, 1 at 2.27 and 2 at 2.30 Å) [CuS₄ tetrahedron]. Cu2 has 4 S (1 at 2.25, 1 at 2.26 and 2 at 2.27 Å) [CuS₄ tetrahedron, angles 104 to 114°]. P has 4 S (2 at 2.08 and 2 at 2.10 Å). S1 has 1 P at 2.08 Å and 3 Cu (1 at 2.26 and 2 at 2.27 Å). S2 has 1 P at 2.08 Å and 3 Cu (2 at 2.26 and 1 at 2.27 Å). S3 has 1 P at 2.10 Å and 3 Cu (1 at 2.25, 1 at 2.27 and 1 at 2.30 Å). The shortest Cu–Cu distance is 3.49 Å.", "Formation energy: −0.288 eV per atom, from fcc Cu (space group Fm-3m), black P (space group Cmce; measured enthalpies usually start from red P or else from white P, which lies higher) and orthorhombic S₈ (space group Fddd).", "Magnetism: no moments survive from a start with parallel spins.", "Band gap (PBE+D3): 1.11 eV, indirect, from the zone-boundary point k = (0, 0.5, 0) to a point near k = (0, 0, 0.4). The least direct gap is 1.13 eV, at Γ. Here k is in the reciprocal axes of the conventional cell."]}, "run_times": {"this_calculation": ["PBE+D3 single point, 2 runs (16 atoms): 35 s (150 k-points) and 36 s (36 k-points, spin-polarised) on 4 vCPUs (Intel Xeon).", "PBE+D3 relaxation (16 atoms, 36 k-points, 5 steps): 25 s on 4 vCPUs (Intel Xeon).", "PBE+D3 single point with band energies, 2 runs (16 atoms, 36 k-points): 38 s (bands at 32 k-points) and 44 s (bands at 72 k-points) on 4 vCPUs (Intel Xeon).", "s-dftd3, D3 dispersion energies at several volumes (16 atoms): 2 s on 4 vCPUs (Intel Xeon).", "Together these used 12 vCPU-minutes."]}}